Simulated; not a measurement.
{"formula": "LiNiCl4", "space_group": "P-1", "property": "relaxed structure and formation energy", "method": {"name": "r²SCAN+U+rVV10 (U = 2.4 eV on Ni)", "program": "dft", "known_error": "On oxides and halides with a U in our tests, it missed measured formation enthalpies by 0.03 eV per atom and volumes by 2% on average. Its competing phases and elements may have used any of our builds. Put on one zero, their energies agreed within 0.13 meV per atom in nine of ten, but about one magnetic run in fifty ended in another state."}, "notes": ["A learned potential took the relaxation's first steps, and DFT finished it. No distortion of lower symmetry was looked for, except any that an order of spins or orbitals brings, so the crystal may be unstable against one.", "The hull is built from a list of measured and predicted phases of these elements, in the same method. Most of those were relaxed by a learned potential and then loosely by DFT, which in a few left the potential's cell as it was.", "The energies of the metals with a U, and of O₂, F₂ and Cl₂, each have a shift that is fitted to measured formation enthalpies.", "A label such as Cl1 counts that element's sites, in the structure's order.", "The formation energy is relative to bcc Li, Ni's fitted energy and Cl₂'s fitted energy.", "Our list of phases has no other structure of this formula, so none was compared.", "Its gap is called direct or indirect in the zone of the magnetic cell, which is twice as large as the crystal's primitive cell and folds its bands.", "In our tests on five chlorides and bromides, the gap in r²SCAN with a U was up to 1.5 eV too narrow.", "r²SCAN+U+rVV10 can choose the wrong magnetic order, or give one to a crystal that really has none."], "caution": "Some of these results are doubtful; see the notes after them.", "structure": {"cell": {"a": 3.497, "b": 6.041, "c": 5.877, "alpha": 102.83, "beta": 102.25, "gamma": 90.99}, "sites": [["Li", "1a", 0, 0, 0], ["Ni", "1e", 0.5, 0.5, 0], ["Cl", "2i", 0.1288, 0.3939, 0.2358], ["Cl", "2i", 0.4086, 0.1488, 0.766]], "relaxed_in": "r²SCAN+U+rVV10 (U = 2.4 eV on Ni)", "before_relaxation": {"source": "a calculated one from the Alexandria database", "space_group": "P-1", "cell": {"a": 3.538, "b": 6.144, "c": 6.341, "alpha": 101.91, "beta": 100.77, "gamma": 90.86}, "sites": [["Li", "1a", 0, 0, 0], ["Ni", "1e", 0.5, 0.5, 0], ["Cl", "2i", 0.1206, 0.3971, 0.2163], ["Cl", "2i", 0.4254, 0.1584, 0.7897]]}}, "values": {"formation_energy_eV_per_atom": -1.107, "energy_above_hull_meV_per_atom": 102, "band_gap_eV": 0.49, "gap_is_direct": false, "least_direct_gap_eV": 0.63, "density_g_per_cm3": 2.92, "volume_Å3_per_atom": 19.67, "magnetic_order": "antiferromagnetic", "kind_of_order_is_decided_in_this_method": true, "net_moment_μB_per_formula_unit": 0.0, "dimensions_of_bonding": 2, "is_polar": false, "nearest_neighbours_Å": {"Ni–Cl": 2.23, "Li–Cl": 2.45}, "neighbours": {"Li": "6 Cl (2 at 2.45, 2 at 2.47 and 2 at 2.53 Å) [LiCl₆ octahedron, angles 81 to 99°]", "Ni": "6 Cl (2 at 2.23, 2 at 2.27 and 2 at 2.51 Å) [NiCl₆ octahedron, uneven bonds, angles 86 to 94°]", "Cl1": "2 Ni at 2.27 and 2.51 Å and 1 Li at 2.45 Å", "Cl2": "1 Ni at 2.23 Å and 2 Li at 2.47 and 2.53 Å"}, "shortest_distances_of_other_pairs_Å": {"Li–Ni": 3.46, "Li–Li": 3.5, "Ni–Ni": 3.5}, "lowest_mixture_of_other_formulas": [{"formula": "NiCl2", "space_group": "R-3m", "share_of_atoms": 0.5, "formation_energy_eV_per_atom": -1.039, "structure_is_from": "the Materials Project"}, {"formula": "LiCl", "space_group": "Fm-3m", "share_of_atoms": 0.333, "formation_energy_eV_per_atom": -2.07, "structure_is_from": "the Materials Project"}, {"formula": "Cl2", "share_of_atoms": 0.167}], "energy_above_that_mixture_meV_per_atom": 102}, "notes_on_the_results": {"notes": ["Through its 6 Cl, Li shares edges with 2 Li and 4 Ni. Through its 6 Cl, Ni shares edges with 4 Li and 2 Ni.", "The strongest bonds, judged by their lengths, form layers, and the shortest contact between those is Cl–Cl at 3.40 Å.", "Occupations of the d shells' natural orbitals, out of 1 for each spin, with U = 2.4 eV on Ni: Ni, majority 1.00 × 4, 0.77 and minority 1.00 × 2, 0.99, 0.37, 0.21.", "The electrons with a U may settle in several states, and this is the lowest that a search found in this cell."]}, "run_times": {"relaxation_and_ground_state": ["The learned potential PET-OMat, first guess at the structure, which DFT may not use (6 atoms): 9 s on 4 vCPUs (AMD EPYC).", "r²SCAN+U+rVV10 single point, 7 runs: from 9 s (6 atoms, 72 k-points, spin-polarised) to 27 s (6 atoms, 384 k-points, spin-polarised) on 4 vCPUs, summing to 1.7 min.", "r²SCAN+U+rVV10 single point, 21 runs (spin-polarised, light settings): from 4 s (12 atoms, 3×3×3 k-mesh) to 23 s (6 atoms, 240 k-points) on 16 vCPUs, summing to 3.5 min.", "r²SCAN+U+rVV10 search for the lowest filling of the orbitals, 3 runs (spin-polarised, light settings): from 14 s (6 atoms, 24 k-points) to 18 s (12 atoms, 12 k-points) on 4 vCPUs (Intel Xeon 6975P-C), summing to 48 s.", "r²SCAN+U+rVV10 relaxation, 2 runs (spin-polarised): 18 s (6 atoms, 160 k-points, 9 steps) and 24 s (12 atoms, 162 k-points, 3 steps) on 16 vCPUs.", "r²SCAN+U+rVV10 relaxation, 3 runs (6 atoms, spin-polarised, 2 steps): from 22 s to 41 s (both of those: 324 k-points) on 4 vCPUs, summing to 91 s.", "r²SCAN+U+rVV10 single point with band energies (12 atoms, 162 k-points, bands at 302 k-points, spin-polarised): 4 s on one H100 GPU.", "r²SCAN+U+rVV10 single point with band energies, 2 runs (12 atoms, 162 k-points, spin-polarised): 66 s (bands at 62 k-points) and 73 s (bands at 30 k-points) on 4 vCPUs.", "Together these used 93 vCPU-minutes and 4 s of an H100."]}}